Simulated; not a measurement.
{"series": "Scattering at the faces of Ru (hcp), with one adsorbed Cl in the cell", "what_changes": "the face", "about": "These values are gathered from the members' own records, and the series may have further members that aren't given here. A pair of members is compared in the methods that have both. The methods disagree on it if two put it in opposite orders, each by more than any stated margin, and it's otherwise too close to tell if one is within that margin. Signs are counted likewise. A percentage is null where the mean size is within the margin. Agreement between methods doesn't show that they're right.", "quantities": [{"quantity": "the defect's cross-section, in Å²", "methods_and_checks": ["Plane-wave PAW DFT in the DFT code gave the probabilities with which the face reflects each Bloch state at the Fermi level of a half-infinite crystal into each other one. Boltzmann's equation then gave what that costs a current along the face, with the crystal's own band velocities and one mean free path for all states. Nothing is fitted. Structures were relaxed in r²SCAN (with rVV10 under a sheet), in cells about 1 nm wide, but for steps and ordered layers. A learned potential first relaxed any defects and roughness, and annealed or melted any cover that was laid at random, which may have ordered. All methods share those structures. Faces and their endings were chosen by their geometry, and not by their energies. drift_lost is 0 for a face that keeps every electron's velocity along it, and 1 for a diffuse one, and it passes 1 where electrons are turned back. One minus it is the specularity that gives a thick film the same resistivity under Fuchs' boundary condition on this crystal's own Fermi surface. That isn't the one that the free-electron formula would fit, nor the share that keeps its wavevector. The added resistivity times the thickness is for one such face on a film that is much thicker than the mean free path, and doesn't depend on that path. Both are means over the current's directions in the face, unless one is named. A point defect's cross-section is the rise in drift_lost over the flat bare face's, times the area for each defect. The atoms are frozen. Left out are roughness on scales beyond the cell, any conduction by surface states or by a covering layer itself, collisions while an electron lingers at the face, and a thin film's own quantised bands. This method missed its lab check. The main method differed from 14 measured rises in resistivity of thin single-crystal films, of 6 elemental metals, by a factor of 1.8 on average (all too low), with a guessed roughness or cover and the other face diffuse. In the one magnet it was over fourfold too low. It differed from 12 measured effects of covering or roughening a face by a factor of 2.0 on average, and on differences between one metal's covers did hardly better than predicting none. Nearly all of those measurements are from one laboratory. No compound has a firm check. Earlier calculations of scattering at faces missed too. For adsorbates in eight small cells, a cutoff of 570 eV, a thicker slab and a denser self-consistent mesh each moved drift_lost by at most 1.5%, four times the summed k-points by at most 3% (but one bare face's by 7%), and a deeper and finer relaxation by at most 6%. Cells 1.5 times as wide moved it by at most 3% for four rough faces and by +13% for an oxidised one, and raised four lone adsorbates' cross-sections by 0 to 23%. A smearing of 0.2 eV can itself change a face's reflections. Quantum wave packets, in tight-binding models fitted to DFT, were run on wide unrelaxed films 4 to 10 nm thick, with a lifetime of 15 fs. Their rise over the bulk's resistivity was the following multiple of this model's for the same finite film: 1.07 to 1.4 for rough Cu(111) and Cu(100), 1.4 to 1.6 for rough Rh(111), 1.6 to 2.4 for rough Mo(100), 0.8 to 0.9 for flat Cu(111), 1.2 to 1.3 for flat Rh(111), and 1.6 to 1.9 for flat Mo(100). On flat Cu(100) they gave a rise of 2 to 4%, where this model gives under 0.5%."], "members": [{"member": "Ru(0001)", "note": "It has one in each 101 Å².", "r²SCAN": 12.8, "PBEsol": 13.2, "LAK": 12.5}, {"member": "Ru(10-10), ending in Ru that lies 0.78 Å above the next layer", "note": "It has one in each 92 Å².", "r²SCAN": 16.2, "PBEsol": 16.3, "LAK": 16.7}, {"member": "Ru(10-11), ending in Ru that lies 0.34 Å above the next layer", "note": "It has one in each 105 Å².", "r²SCAN": 11.6, "PBEsol": 12.0, "LAK": 11.5}, {"member": "Ru(11-20)", "note": "It has one in each 80 Å².", "r²SCAN": 8.3, "PBEsol": 8.4, "LAK": 7.8}], "agreement": {"margin": 1.5, "all methods": {"on_each_member's_sign": {"agree": 4, "disagree": 0}, "on_each_pair's_order": {"agree": 5, "disagree": 0, "too_close_to_tell": 1}}, "PBEsol against r²SCAN": {"on_each_member's_sign": {"agree": 4, "disagree": 0}, "on_each_pair's_order": {"agree": 5, "disagree": 0, "too_close_to_tell": 1}, "mean_difference": 0.25, "mean_absolute_difference_as_percent_of_the_mean_size": 2.0, "mean_absolute_difference_in_changes_between_members_as_percent_of_their_mean_size": 4.8}, "LAK against r²SCAN": {"on_each_member's_sign": {"agree": 4, "disagree": 0}, "on_each_pair's_order": {"agree": 5, "disagree": 0, "too_close_to_tell": 1}, "mean_difference": -0.1, "mean_absolute_difference_as_percent_of_the_mean_size": 2.9, "mean_absolute_difference_in_changes_between_members_as_percent_of_their_mean_size": 12.9}}}, {"quantity": "the rise in resistivity times thickness for one defect on each nm², in µΩ cm nm", "methods_and_checks": ["Plane-wave PAW DFT in the DFT code gave the probabilities with which the face reflects each Bloch state at the Fermi level of a half-infinite crystal into each other one. Boltzmann's equation then gave what that costs a current along the face, with the crystal's own band velocities and one mean free path for all states. Nothing is fitted. Structures were relaxed in r²SCAN (with rVV10 under a sheet), in cells about 1 nm wide, but for steps and ordered layers. A learned potential first relaxed any defects and roughness, and annealed or melted any cover that was laid at random, which may have ordered. All methods share those structures. Faces and their endings were chosen by their geometry, and not by their energies. drift_lost is 0 for a face that keeps every electron's velocity along it, and 1 for a diffuse one, and it passes 1 where electrons are turned back. One minus it is the specularity that gives a thick film the same resistivity under Fuchs' boundary condition on this crystal's own Fermi surface. That isn't the one that the free-electron formula would fit, nor the share that keeps its wavevector. The added resistivity times the thickness is for one such face on a film that is much thicker than the mean free path, and doesn't depend on that path. Both are means over the current's directions in the face, unless one is named. A point defect's cross-section is the rise in drift_lost over the flat bare face's, times the area for each defect. The atoms are frozen. Left out are roughness on scales beyond the cell, any conduction by surface states or by a covering layer itself, collisions while an electron lingers at the face, and a thin film's own quantised bands. This method missed its lab check. The main method differed from 14 measured rises in resistivity of thin single-crystal films, of 6 elemental metals, by a factor of 1.8 on average (all too low), with a guessed roughness or cover and the other face diffuse. In the one magnet it was over fourfold too low. It differed from 12 measured effects of covering or roughening a face by a factor of 2.0 on average, and on differences between one metal's covers did hardly better than predicting none. Nearly all of those measurements are from one laboratory. No compound has a firm check. Earlier calculations of scattering at faces missed too. For adsorbates in eight small cells, a cutoff of 570 eV, a thicker slab and a denser self-consistent mesh each moved drift_lost by at most 1.5%, four times the summed k-points by at most 3% (but one bare face's by 7%), and a deeper and finer relaxation by at most 6%. Cells 1.5 times as wide moved it by at most 3% for four rough faces and by +13% for an oxidised one, and raised four lone adsorbates' cross-sections by 0 to 23%. A smearing of 0.2 eV can itself change a face's reflections. Quantum wave packets, in tight-binding models fitted to DFT, were run on wide unrelaxed films 4 to 10 nm thick, with a lifetime of 15 fs. Their rise over the bulk's resistivity was the following multiple of this model's for the same finite film: 1.07 to 1.4 for rough Cu(111) and Cu(100), 1.4 to 1.6 for rough Rh(111), 1.6 to 2.4 for rough Mo(100), 0.8 to 0.9 for flat Cu(111), 1.2 to 1.3 for flat Rh(111), and 1.6 to 1.9 for flat Mo(100). On flat Cu(100) they gave a rise of 2 to 4%, where this model gives under 0.5%."], "members": [{"member": "Ru(0001)", "note": "It has one in each 101 Å².", "r²SCAN": 0.92, "PBEsol": 0.95, "LAK": 0.9}, {"member": "Ru(10-10), ending in Ru that lies 0.78 Å above the next layer", "note": "It has one in each 92 Å².", "r²SCAN": 1.1, "PBEsol": 1.11, "LAK": 1.13}, {"member": "Ru(10-11), ending in Ru that lies 0.34 Å above the next layer", "note": "It has one in each 105 Å².", "r²SCAN": 1.04, "PBEsol": 1.09, "LAK": 1.04}, {"member": "Ru(11-20)", "note": "It has one in each 80 Å².", "r²SCAN": 0.64, "PBEsol": 0.65, "LAK": 0.6}], "agreement": {"margin": 0.2, "all methods": {"on_each_member's_sign": {"agree": 4, "disagree": 0}, "on_each_pair's_order": {"agree": 3, "disagree": 0, "too_close_to_tell": 3}}, "PBEsol against r²SCAN": {"on_each_member's_sign": {"agree": 4, "disagree": 0}, "on_each_pair's_order": {"agree": 3, "disagree": 0, "too_close_to_tell": 3}, "mean_difference": 0.025, "mean_absolute_difference_as_percent_of_the_mean_size": 2.7, "mean_absolute_difference_in_changes_between_members_as_percent_of_their_mean_size": 9.3}, "LAK against r²SCAN": {"on_each_member's_sign": {"agree": 4, "disagree": 0}, "on_each_pair's_order": {"agree": 3, "disagree": 0, "too_close_to_tell": 3}, "mean_difference": -0.0075, "mean_absolute_difference_as_percent_of_the_mean_size": 2.4, "mean_absolute_difference_in_changes_between_members_as_percent_of_their_mean_size": 15.3}}}]}